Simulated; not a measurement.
{"material": "amorphous Ga₂Hf₂O₇ on InGaAs₂", "family": "amorphous insulators on silicon, germanium and other cubic channels", "design": {"channel": "InGaAs2", "host": "Ga", "guest": "Hf", "share": 0.5, "nitrogen": 0}, "what": "one cell of amorphous Ga₂Hf₂O₇", "formula": "Ga20Hf20O70", "method": "Quenched from the melt with the learned potential PET-MAD, which also gave the vibrations, and relaxed with its cell in r²SCAN (our DFT code). The gap with vibrations is from one snapshot, so its difference from the gap at rest is noisy. A gap is at Γ. It passes over one filled level for every 20 anions, and up to as many empty ones that are spread over fewer than ten atoms. The optical permittivity is from r²SCAN in VASP.", "check_against_measurements": {"summary": "This method failed its check, against internal photoemission from one group on 12 channels and photoemission from seven groups on silicon. Between channels, a change in the insulator's conduction edge over the channel's valence edge was 0.68 eV off (root mean square), where 0.5 was allowed and predicting no change gives 0.70. A change of insulator was 0.69 eV off for electrons, against 0.64, and 0.87 for holes, against 0.92. Without silica, both were about twice as far off as predicting no change. Against internal photoemission, the conduction edges of insulators other than silica lay 0.5 eV too low on silicon, on average, and 0.5 eV too high on germanium. Barriers for holes were 0.7 eV too high on average, and Al₂O₃'s and HfO₂'s on silicon 0.9 to 2.3 eV too high. Nine of the alloy channels weren't compared, SiGe among them. The channel's gap, which the barrier for electrons subtracts, is unchecked, as are the density, the permittivity and the bonds.", "properties": {}}, "caveats": ["By our own rule, a cell is partly crystallised if its cations' strongest Bragg peak is over half a perfect crystal's. Glassy ones have 0.15 to 0.4 of it, and some lie between.", "The hybrid's gaps of these glasses can miss those of real films by about 2 eV either way. Silica's is 9.9 eV against a measured 8.9 (Afanas'ev and Stesmans, 2000)."], "quench_ps": 14.4, "partly_crystallised": false, "density_g_cm3": 6.881, "optical_permittivity_zz": 3.653, "gap_ev": {"r2scan": 3.673, "hse06": 4.74, "dielectric_dependent_pbe0": 5.704, "dielectric_dependent_pbe0_with_vibrations": 5.408}, "cations": {"Ga": {"anions_around": 4.4, "median_bond_angstrom": 1.878}, "Hf": {"anions_around": 6.3, "median_bond_angstrom": 2.111}}, "largest_force_left_ev_angstrom": 0.021, "structure_from_learned_potential": {"lattice_angstrom": [[11.433, 0.0, 0.0], [0.0, 11.433, 0.0], [0.0, 0.0, 11.433]], "sites_fractional": [["Hf", 0.5209, 0.291, 0.656], ["O", 0.8275, 0.6867, 0.0924], ["O", 0.7301, 0.756, 0.313], ["Hf", 0.806, 0.6458, 0.4373], ["Ga", 0.4653, 0.5899, 0.2859], ["Hf", 0.0341, 0.0074, 0.1509], ["O", 0.7809, 0.2566, 0.4705], ["Ga", 0.8052, 0.8217, 0.1869], ["Ga", 0.0638, 0.749, 0.2901], ["O", 0.7602, 0.4858, 0.5034], ["Ga", 0.8973, 0.4158, 0.8815], ["O", 0.8795, 0.0987, 0.1596], ["O", 0.2388, 0.5319, 0.0331], ["Ga", 0.1238, 0.509, 0.9088], ["Ga", 0.2339, 0.6021, 0.191], ["Ga", 0.2949, 0.0215, 0.0946], ["O", 0.6748, 0.8798, 0.1114], ["O", 0.9748, 0.6544, 0.3984], ["Ga", 0.1099, 0.594, 0.4861], ["O", 0.0473, 0.3727, 0.8191], ["O", 0.3217, 0.8231, 0.5059], ["O", 0.1862, 0.2126, 0.5229], ["O", 0.6046, 0.4779, 0.6787], ["Hf", 0.2692, 0.0494, 0.8321], ["O", 0.1141, 0.707, 0.5973], ["O", 0.5901, 0.831, 0.767], ["Ga", 0.1332, 0.0811, 0.4383], ["O", 0.3507, 0.1216, 0.9798], ["O", 0.1053, 0.9489, 0.5325], ["O", 0.5025, 0.808, 0.9784], ["O", 0.5702, 0.6407, 0.169], ["O", 0.895, 0.0819, 0.5151], ["O", 0.834, 0.8297, 0.4947], ["O", 0.8458, 0.3499, 0.7013], ["Hf", 0.676, 0.3815, 0.3891], ["Hf", 0.818, 0.191, 0.6368], ["O", 0.5724, 0.0349, 0.8766], ["O", 0.1712, 0.1867, 0.7816], ["O", 0.3474, 0.4913, 0.2359], ["O", 0.4304, 0.346, 0.0296], ["Ga", 0.6734, 0.3279, 0.1356], ["O", 0.531, 0.5394, 0.42], ["O", 0.6589, 0.945, 0.5928], ["O", 0.0194, 0.0902, 0.326], ["Hf", 0.5105, 0.8132, 0.156], ["Hf", 0.662, 0.8922, 0.9305], ["O", 0.1769, 0.096, 0.159], ["O", 0.3545, 0.3321, 0.6118], ["Hf", 0.3237, 0.8812, 0.3463], ["O", 0.2906, 0.0471, 0.4018], ["Ga", 0.4097, 0.3505, 0.194], ["O", 0.6506, 0.7173, 0.5344], ["O", 0.3708, 0.9396, 0.7326], ["Ga", 0.5437, 0.5979, 0.5678], ["O", 0.7953, 0.0146, 0.9404], ["O", 0.1892, 0.639, 0.3516], ["Hf", 0.5318, 0.0176, 0.6942], ["O", 0.4658, 0.1132, 0.5618], ["O", 0.9036, 0.897, 0.6924], ["O", 0.7281, 0.0155, 0.34], ["O", 0.6529, 0.2006, 0.0414], ["O", 0.1225, 0.4576, 0.5671], ["O", 0.126, 0.9326, 0.7837], ["Ga", 0.9787, 0.6675, 0.0279], ["O", 0.5117, 0.853, 0.3418], ["O", 0.7611, 0.5252, 0.297], ["O", 0.9275, 0.1188, 0.7592], ["O", 0.8829, 0.2697, 0.9491], ["O", 0.5634, 0.3843, 0.237], ["Ga", 0.1534, 0.8114, 0.9056], ["Hf", 0.6616, 0.8832, 0.4256], ["Hf", 0.6192, 0.4845, 0.8774], ["Hf", 0.1891, 0.3422, 0.6714], ["O", 0.7963, 0.8109, 0.8541], ["O", 0.1641, 0.8782, 0.2706], ["Ga", 0.3554, 0.4661, 0.9458], ["Hf", 0.8446, 0.1392, 0.3427], ["O", 0.2563, 0.4433, 0.8199], ["Ga", 0.8113, 0.1484, 0.0243], ["O", 0.441, 0.6599, 0.6664], ["Ga", 0.0223, 0.2061, 0.8625], ["O", 0.2661, 0.7485, 0.7995], ["O", 0.9778, 0.5016, 0.9948], ["O", 0.5434, 0.3102, 0.4843], ["Ga", 0.9471, 0.934, 0.5441], ["Hf", 0.3582, 0.2068, 0.4596], ["O", 0.6931, 0.4607, 0.042], ["Ga", 0.7207, 0.5809, 0.1555], ["O", 0.653, 0.1676, 0.6874], ["O", 0.8373, 0.6434, 0.6343], ["O", 0.4031, 0.9513, 0.1816], ["O", 0.0759, 0.6682, 0.8939], ["O", 0.7821, 0.5218, 0.8326], ["O", 0.563, 0.3303, 0.8392], ["O", 0.4257, 0.1662, 0.7735], ["Hf", 0.2121, 0.8324, 0.6364], ["O", 0.3653, 0.2422, 0.2937], ["O", 0.472, 0.5773, 0.8995], ["O", 0.2544, 0.9237, 0.9695], ["Hf", 0.7576, 0.796, 0.6735], ["Hf", 0.4357, 0.7411, 0.8135], ["Ga", 0.7826, 0.4926, 0.6628], ["O", 0.767, 0.2834, 0.2566], ["O", 0.9475, 0.8642, 0.2353], ["O", 0.0877, 0.6679, 0.1504], ["Hf", 0.5032, 0.1903, 0.9337], ["O", 0.0286, 0.0775, 0.9667], ["O", 0.3651, 0.7172, 0.2263], ["O", 0.0107, 0.8556, 0.9978], ["Hf", 0.9407, 0.9533, 0.8566]]}, "structure_after_r2scan": {"lattice_angstrom": [[11.527, 0.168, -0.083], [0.168, 11.27, -0.01], [-0.083, -0.01, 11.305]], "sites_fractional": [["Hf", 0.5176, 0.2944, 0.653], ["O", 0.825, 0.7112, 0.0988], ["O", 0.7261, 0.7518, 0.3142], ["Hf", 0.8101, 0.6383, 0.4348], ["Ga", 0.4744, 0.5732, 0.272], ["Hf", 0.0382, 0.0108, 0.1507], ["O", 0.7644, 0.2439, 0.4656], ["Ga", 0.7961, 0.8523, 0.2081], ["Ga", 0.0617, 0.7577, 0.2911], ["O", 0.7557, 0.4816, 0.5109], ["Ga", 0.8847, 0.4274, 0.9281], ["O", 0.873, 0.0911, 0.1576], ["O", 0.2381, 0.5366, 0.0313], ["Ga", 0.115, 0.5107, 0.9167], ["Ga", 0.2362, 0.6078, 0.1914], ["Ga", 0.2911, 0.029, 0.1029], ["O", 0.666, 0.8932, 0.1169], ["O", 0.9773, 0.6482, 0.3921], ["Ga", 0.112, 0.5984, 0.4834], ["O", 0.0301, 0.3833, 0.8456], ["O", 0.3223, 0.824, 0.5129], ["O", 0.1883, 0.2091, 0.519], ["O", 0.5828, 0.47, 0.6744], ["Hf", 0.2662, 0.0504, 0.8357], ["O", 0.1108, 0.708, 0.6004], ["O", 0.6001, 0.8282, 0.769], ["Ga", 0.1332, 0.0794, 0.4334], ["O", 0.3495, 0.1201, 0.982], ["O", 0.1051, 0.9453, 0.5275], ["O", 0.5077, 0.8081, 0.978], ["O", 0.5746, 0.6403, 0.1634], ["O", 0.8919, 0.0718, 0.5097], ["O", 0.8351, 0.8222, 0.4948], ["O", 0.8901, 0.3299, 0.6607], ["Hf", 0.6694, 0.3811, 0.3903], ["Hf", 0.8167, 0.1803, 0.6305], ["O", 0.576, 0.0343, 0.8811], ["O", 0.1639, 0.1908, 0.7805], ["O", 0.3396, 0.4865, 0.2451], ["O", 0.4216, 0.3463, 0.0264], ["Ga", 0.6704, 0.3425, 0.1297], ["O", 0.5379, 0.5401, 0.4166], ["O", 0.6684, 0.9464, 0.5979], ["O", 0.0162, 0.1013, 0.3242], ["Hf", 0.511, 0.8147, 0.1564], ["Hf", 0.6689, 0.8875, 0.934], ["O", 0.1715, 0.1109, 0.1579], ["O", 0.3504, 0.3286, 0.6037], ["Hf", 0.3188, 0.8652, 0.3461], ["O", 0.288, 0.0397, 0.3971], ["Ga", 0.4034, 0.3463, 0.1903], ["O", 0.6586, 0.7134, 0.539], ["O", 0.3771, 0.9349, 0.745], ["Ga", 0.5461, 0.5995, 0.5655], ["O", 0.7957, 0.0123, 0.9396], ["O", 0.1962, 0.6634, 0.3577], ["Hf", 0.5357, 0.0163, 0.6984], ["O", 0.4649, 0.1, 0.5582], ["O", 0.91, 0.8931, 0.692], ["O", 0.7359, 0.9943, 0.3292], ["O", 0.6452, 0.2055, 0.0452], ["O", 0.1183, 0.4584, 0.5614], ["O", 0.1287, 0.9327, 0.7854], ["Ga", 0.9752, 0.6883, 0.0346], ["O", 0.5077, 0.8498, 0.3493], ["O", 0.7639, 0.521, 0.2942], ["O", 0.9252, 0.1154, 0.7627], ["O", 0.8694, 0.2693, 0.9525], ["O", 0.5555, 0.3996, 0.2294], ["Ga", 0.1577, 0.8086, 0.9109], ["Hf", 0.6568, 0.8779, 0.4323], ["Hf", 0.6163, 0.4849, 0.8548], ["Hf", 0.1902, 0.3389, 0.6642], ["O", 0.8065, 0.8042, 0.8569], ["O", 0.1608, 0.8882, 0.2594], ["Ga", 0.3518, 0.4716, 0.9372], ["Hf", 0.8395, 0.1331, 0.3377], ["O", 0.2473, 0.4411, 0.816], ["Ga", 0.7992, 0.1478, 0.0259], ["O", 0.4474, 0.6714, 0.6638], ["Ga", 0.0142, 0.214, 0.8629], ["O", 0.2673, 0.7424, 0.8044], ["O", 0.9717, 0.5189, 0.0218], ["O", 0.536, 0.3048, 0.4778], ["Ga", 0.9504, 0.9228, 0.5397], ["Hf", 0.3602, 0.1973, 0.4534], ["O", 0.7078, 0.4691, 0.0315], ["Ga", 0.7307, 0.5944, 0.1543], ["O", 0.6509, 0.1715, 0.6864], ["O", 0.8591, 0.6373, 0.6301], ["O", 0.3967, 0.9474, 0.1867], ["O", 0.0696, 0.6721, 0.8957], ["O", 0.7856, 0.498, 0.8138], ["O", 0.5613, 0.329, 0.8432], ["O", 0.4243, 0.167, 0.7725], ["Hf", 0.2113, 0.8294, 0.6397], ["O", 0.3779, 0.2262, 0.2837], ["O", 0.4705, 0.5768, 0.8957], ["O", 0.2521, 0.9253, 0.9754], ["Hf", 0.7691, 0.7896, 0.6768], ["Hf", 0.4371, 0.7511, 0.8133], ["Ga", 0.8369, 0.4798, 0.6556], ["O", 0.7565, 0.2817, 0.2534], ["O", 0.9455, 0.8736, 0.2472], ["O", 0.0905, 0.674, 0.1536], ["Hf", 0.4985, 0.1905, 0.936], ["O", 0.0293, 0.0818, 0.9662], ["O", 0.3689, 0.7121, 0.22], ["O", 0.015, 0.8613, 0.0065], ["Hf", 0.944, 0.9553, 0.8569]]}, "run_times": ["r²SCAN and HSE06 on the channel's crystal in our DFT code (8 atoms): 279 s on 16 vCPUs (AMD EPYC).", "melt, quench and vibrations of the glass with PET-MAD, 6 runs (110 atoms): 1,076 to 1,685 s each on 4 vCPUs (Intel Xeon).", "r²SCAN relaxation of the glass in our DFT code, 6 runs (110 atoms): 216 to 539 s each on 16 vCPUs (AMD EPYC).", "levels of the glass in our DFT code, once with HSE06 and twice with dielectric-dependent PBE0, 6 runs (110 atoms): 463 to 854 s each on 16 vCPUs (AMD EPYC, Intel Xeon).", "melt and quench of the insulator on the channel with PET-MAD, 10 runs (254 atoms): 666 to 1,337 s each on 16 vCPUs (AMD EPYC, Intel Xeon).", "r²SCAN relaxation of the stack in our DFT code, 10 runs (254 atoms): 360 to 1,750 s each on 16 vCPUs (AMD EPYC, Intel Xeon)."]}